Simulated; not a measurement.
{"formula": "BaCuSb", "space_group": "P6_3/mmc", "property": "electric field gradients and quadrupole couplings", "method": {"name": "r²SCAN+rVV10", "program": "dft", "known_error": "In our tests on 74 crystals, 83 quadrupole couplings of various elements lay typically 10% from the measured ones, and within 25% four times in five, though small ones can be far off."}, "notes": ["The gradients are for atoms at rest. Vzz is the tensor's principal value of largest size. A coupling is the size of eQVzz/h, for the isotope's tabulated quadrupole moment Q (Stone, IAEA, INDC(NDS)-0833, 2021).", "Spin–orbit coupling is left out, which can move the gradients at and beside Sb. In our tests it moved some heavy elements' by next to nothing, and Bi's in Bi₂Se₃ by over half."], "caution": "Some of these results are doubtful; see the notes after them.", "structure": {"cell": {"a": 4.571, "c": 9.52}, "sites": [["Ba", "2a", 0, 0, 0], ["Cu", "2c", "1/3", "2/3", 0.25], ["Sb", "2d", "1/3", "2/3", 0.75]], "relaxed_in": "r²SCAN+rVV10", "starting_structure": "a calculated one from the Materials Project"}, "values": {"sites": {"Ba": {"Vzz_1e21_V_per_m2": -4.14, "asymmetry": 0.0, "isotope": "137Ba", "quadrupole_coupling_size_MHz": 23.6, "highest_NQR_line_MHz": 11.8}, "Cu": {"Vzz_1e21_V_per_m2": 9.07, "asymmetry": 0.0, "Vzz_axis": "along c", "isotope": "63Cu", "quadrupole_coupling_size_MHz": 48.2, "highest_NQR_line_MHz": 24.1}, "Sb": {"Vzz_1e21_V_per_m2": -9.5, "asymmetry": 0.0, "isotope": "121Sb", "quadrupole_coupling_size_MHz": 125, "highest_NQR_line_MHz": 37.4}}}, "ground_state": {"method": "r²SCAN+rVV10", "program": "dft", "energy_above_hull_meV_per_atom": 0, "magnetic_order": "none"}, "notes_on_the_results": {"notes": ["By Löwdin's projections, Cu's d orbitals hold 9.80 electrons, and dxy + dx²−y² − (dxz + dyz)/2 − dz² is −0.02, with z along the axis of Vzz. These counts move charge from anions to cations, so they compare only between sites with like neighbours, and to about 0.03 electron. A positive imbalance makes Vzz more positive, but uneven p orbitals, which aren't counted, often outweigh it.", "At Ba and Sb, a coarser mesh of k-points may change the gradient by up to a quarter, or by 0.04 × 10²¹ V/m² where it is small.", "The remaining notes are on the crystal's structure and ground state.", "The ground state's bands, in r²SCAN+rVV10, touch or overlap only slightly, and that functional can close a real gap."]}, "run_times": {"this_property": ["r²SCAN+rVV10 single point with electric field gradients (6 atoms, 2,916 k-points): 17 s on 16 vCPUs (AMD EPYC).", "r²SCAN+rVV10 single point with electric field gradients (6 atoms, 1,372 k-points): 9 s on 4 vCPUs (AMD EPYC).", "r²SCAN+rVV10 single point (6 atoms, 726 k-points): 9 s on 4 vCPUs (AMD EPYC).", "Together these used 5.7 vCPU-minutes."]}}